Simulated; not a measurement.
{"formula": "Rb3Y2PuO6", "space_group": "C2/m", "property": "electric field gradients and quadrupole couplings", "method": {"name": "r²SCAN+U (U = 1 eV on Pu)", "program": "dft", "known_error": "In our tests on 74 crystals, none a known magnet or with a U, 83 quadrupole couplings lay typically 10% from the measured ones, but small ones can be far off, and in four salts with nearly degenerate d orbitals Fe's Mössbauer splittings were mostly 1.6 to 3 times too large."}, "notes": ["The gradients are for atoms at rest. Vzz is the tensor's principal value of largest size. A coupling is the size of eQVzz/h, for the isotope's tabulated quadrupole moment Q (Stone, IAEA, INDC(NDS)-0833, 2021). A site's number counts its element's sites in the structure's order.", "Spin–orbit coupling is left out, which can move the gradients at and beside Pu. In our tests it moved some heavy elements' by next to nothing, and Bi's in Bi₂Se₃ by over half.", "The gradients are those of the magnetic state, whose order, uneven filling of the orbitals or slight distortion can give a site a gradient or an asymmetry that the structure's symmetry forbids. Where it makes a site's atoms differ, the largest is given. An NQR line leaves out the hyperfine field of that order, which would split it.", "The remaining notes are on the crystal's structure and ground state.", "With spin–orbit coupling a gap in r²SCAN+U is usually too narrow, so it needn't be nearer the real one than the gap without.", "r²SCAN+U can choose the wrong magnetic order, or give one to a crystal that really has none."], "caution": "The crystal's structure or ground state is in some doubt; see the notes after the results.", "structure": {"cell": {"a": 6.132, "b": 10.576, "c": 6.827, "beta": 107.54}, "sites": [["Rb", "2a", 0, 0, 0], ["Rb", "4g", 0, 0.3326, 0], ["Y", "4h", 0, 0.1663, 0.5], ["Pu", "2d", 0, 0.5, 0.5], ["O", "4i", 0.2157, 0, 0.6779], ["O", "8j", 0.2304, 0.3291, 0.6768]], "relaxed_in": "r²SCAN+U (U = 1 eV on Pu)", "starting_structure": "a calculated one from the Alexandria database"}, "values": {"sites": {"Rb1": {"Vzz_1e21_V_per_m2": -12.0, "asymmetry": 0.02, "Vzz_axis": "at 39° to its shortest bond (to O)", "isotope": "87Rb", "quadrupole_coupling_size_MHz": 38.8, "highest_NQR_line_MHz": 19.4}, "Rb2": {"Vzz_1e21_V_per_m2": -11.7, "asymmetry": 0.0, "Vzz_axis": "at 42° to its shortest bond (to O)", "isotope": "87Rb", "quadrupole_coupling_size_MHz": 37.6, "highest_NQR_line_MHz": 18.8}, "Y": {"Vzz_1e21_V_per_m2": 8.44, "asymmetry": 0.04}, "Pu": {"Vzz_1e21_V_per_m2": null}, "O1": {"Vzz_1e21_V_per_m2": -0.49, "asymmetry": 0.52, "isotope": "17O", "quadrupole_coupling_size_MHz": 0.305, "highest_NQR_line_MHz": 0.087}, "O2": {"Vzz_1e21_V_per_m2": 0.37, "asymmetry": 0.41, "isotope": "17O", "quadrupole_coupling_size_MHz": 0.231, "highest_NQR_line_MHz": 0.067}}}, "ground_state": {"method": "r²SCAN+U", "program": "dft", "energy_above_hull_meV_per_atom": 0, "magnetic_order": "antiferromagnetic"}, "notes_on_the_results": {"notes": ["In 10²¹ V/m², Vzz comes out as +46.6 (asymmetry 0.20) at Pu. That isn't given as a value, since the f shell may be partly filled, and this calculation can't be relied on for which of its orbitals are filled.", "The remaining notes are on the crystal's structure and ground state.", "The ground state's moments on plutonium are the spins alone, without the orbital moments that spin–orbit coupling brings. The real moments on plutonium, and their order, may be quite different, or they may vanish.", "The electrons with a U may settle in several states, and this is the lowest that a search found in this cell."]}, "run_times": {"this_property": ["r²SCAN+U single point with electric field gradients (24 atoms, 90 k-points, spin-polarised): 3.0 min on 16 vCPUs (Intel Xeon)."]}}